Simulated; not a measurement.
{"formula": "Ca(OH)2", "space_group": "P-3m1", "property": "the electronic and static permittivities, Born charges and optical vibrations at Γ", "method": {"name": "a repeat of the dielectric response, starting from the crystal as relaxed in r²SCAN+rVV10", "program": "VASP 6.6.1", "run_in": "r²SCAN+rVV10", "the_first_calculation_was_run_in": "r²SCAN+rVV10", "as_run": ["VASP calculated the response to a field from finite fields, and the vibrations at Γ from displacements in r²SCAN+rVV10, for the crystal as our DFT code relaxed it."], "by_quantity": ["birefringence: r²SCAN+rVV10, of the electrons alone, at long wavelengths; in size", "refractive index: r²SCAN+rVV10, of the electrons alone, at long wavelengths"], "the_first_calculation_in_general": "Perturbation theory gives the electronic permittivity and, except in most magnets, the Born charges. Where it can't take the ground state's functional, another stands in. Harmonic vibrations give the ions' part. Against measurements, r²SCAN's electronic permittivity was typically 5% off (HSE06's 2%), at worst 31% high or 66% low, and the top frequency 3%. Across 120 crystals, r²SCAN's static permittivity was typically 4% off below 20, and 21% above. Our DFT code gives the electrons' response and force constants. A repeat uses VASP. Our own scripts take slopes where runs give only forces or Berry phases, impose symmetry and sum rules, find the modes, and apply Gonze and Lee's formulas.", "caveats": ["VASP's response to a field is on a fixed k-mesh, and unlike our DFT code's has no test of its own error."]}, "notes": ["VASP calculated the response to a field from finite fields, and the vibrations at Γ from displacements in r²SCAN+rVV10, for the crystal as our DFT code relaxed it.", "VASP's response to a field is on a fixed k-mesh, and unlike our DFT code's has no test of its own error. We set its finite fields up to 2.5 times as strong as those from which VASP warns of tunnelling."], "values": {"electronic_permittivity": 2.61, "static_permittivity": 9.6, "refractive_index": 1.616, "birefringence": 0.056, "lowest_optical_vibration_at_Γ_in_cm⁻¹": 259, "highest_vibration_at_Γ_without_the_longitudinal_shift_in_cm⁻¹": 3760, "highest_vibration_at_Γ_with_the_longitudinal_shift_in_cm⁻¹": 3774}, "structure": {"cell": {"a": 3.568, "c": 4.762}, "sites": [["Ca", "1a", 0, 0, 0], ["O", "2d", "1/3", "2/3", 0.2402], ["H", "2d", "1/3", "2/3", 0.4426]], "relaxed_in": "r²SCAN+rVV10", "starting_structure": "a measured one from the Crystallography Open Database"}, "notes_on_the_results": {"notes": ["Electronic permittivity ε∞, with the ions held: 2.67 in the plane of a and b and 2.49 along c, with a mean of 2.61. Well below the gap and above the vibrations, the mean gives a refractive index of 1.616, and the birefringence is 0.056, with the lower index for a field along c.", "Born charges in e, as means over directions: Ca +2.26, O −1.51, H +0.38.", "Static permittivity, with the ions free and the cell held: 12.2 in the plane of a and b and 4.28 along c, with a mean of 9.56. Of the 6.94 that the ions add to the mean, 6.07 comes from the vibration at 278 cm⁻¹ (kinetic energy 51% O, 29% Ca and 20% H) and 0.59 from that at 351 cm⁻¹ (51% O and 46% Ca). The polar vibrations' mean frequency, weighted by what each adds and taken over inverse squares, is 284 cm⁻¹.", "Optical vibrations at Γ, without the longitudinal shift, in cm⁻¹: 259 (×2), 278* (×2), 334* (×2), 351*, 380, 717 (×2), 3739, 3760*. Those marked * are infrared-active. The lowest one's kinetic energy is 99% O, and the highest one's 94% H. With the field that a long polar wave brings, the highest frequency in any direction is 3774 cm⁻¹."]}, "run_times": {"this_calculation": ["VASP, r²SCAN+rVV10 finite-field permittivity and Born charges with their ground state (5 atoms, 144 k-points): 8.1 min on 16 vCPUs (Intel Xeon).", "VASP, r²SCAN+rVV10 forces in one displaced cell for Γ phonons, 5 runs (5 atoms, 240 k-points): 34 to 51 s each on 16 vCPUs (AMD EPYC), summing to 3.5 min.", "Together these used 3.1 vCPU-hours."]}}